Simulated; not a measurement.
{"material": "amorphous Ho₀.₇Si₀.₃O₁.₄₁N₀.₁₆ on Ge", "family": "amorphous insulators on silicon, germanium and other cubic channels", "design": {"channel": "Ge", "host": "Ho", "guest": "Si", "share": 0.3, "nitrogen": 0.1}, "what": "one periodic stack of amorphous Ho₀.₇Si₀.₃O₁.₄₁N₀.₁₆ and Ge(001), with two interfaces", "formula": "Ho35Ge88N9O85Si15", "method": "A stack is periodic, with two abrupt interfaces on Ge(001), and has no native oxide, interlayer, hydrogen or fixed charge. The insulator has just enough extra anions to take the electrons of the faces' cut bonds. The insulator was melted and quenched between the faces by the learned potential PET-MAD, with every mass set to 25 u, under restraints that keep the channel whole, its back bonds free of anions, the anions apart and the film unpolarised. Then r²SCAN relaxed it for up to about eight steps at one k-point, with the channel's inner planes held, and lined up the two sides by the potentials at their atoms. The insulator's edges are medians over 6 cells of the glass alone, which PET-MAD quenched and r²SCAN relaxed. They are from PBE0 with 1/ε∞ of exact exchange, in one snapshot of PET-MAD's zero-point and 300 K vibrations. The channel's edges are HSE06's at r²SCAN's lattice, with the valence edge raised as spin–orbit coupling raises r²SCAN's. The code is our DFT code, but for the channel's lattice and spin–orbit shift and the glass's ε∞, which are VASP's.", "check_against_measurements": {"summary": "This method failed its check, against internal photoemission from one group on 12 channels and photoemission from seven groups on silicon. Between channels, a change in the insulator's conduction edge over the channel's valence edge was 0.68 eV off (root mean square), where 0.5 was allowed and predicting no change gives 0.70. A change of insulator was 0.69 eV off for electrons, against 0.64, and 0.87 for holes, against 0.92. Without silica, both were about twice as far off as predicting no change. Against internal photoemission, the conduction edges of insulators other than silica lay 0.5 eV too low on silicon, on average, and 0.5 eV too high on germanium. Barriers for holes were 0.7 eV too high on average, and Al₂O₃'s and HfO₂'s on silicon 0.9 to 2.3 eV too high. Nine of the alloy channels weren't compared, SiGe among them. The channel's gap, which the barrier for electrons subtracts, is unchecked, as are the density, the permittivity and the bonds.", "properties": {}}, "known_limit": "Where our DFT code holds a lanthanide's 4f shell in the core, it uses pslibrary's PAW files with an added f projector. That projector was set by agreement with VASP, so a repeat in VASP isn't wholly independent.", "caveats": ["The potential feels no long-range field, and it sets where the ions near the interface end up, and so the interface's dipole. Melting eight pairs again in r²SCAN moved their mean barriers by up to 0.7 eV, and the standard errors leave that out.", "A stack has a gap if r²SCAN gives it over 0.3 eV at its one k-point. The others are averaged in, and the mean is unsound if they are the majority.", "The learned potential treated Ho as Y. DFT has Ho with its 4f shell in the core, so the edges leave out any 4f levels.", "By our own rule, a cell is partly crystallised if its cations' strongest Bragg peak is over half a perfect crystal's. Glassy ones have 0.15 to 0.4 of it, and some lie between.", "The hybrid's gaps of these glasses can miss those of real films by about 2 eV either way. Silica's is 9.9 eV against a measured 8.9 (Afanas'ev and Stesmans, 2000)."], "this_stack": {"electron_barrier_ev": 2.653, "hole_barrier_ev": 2.32, "r2scan_gap_at_one_k_point_ev": 0.361}, "mean_of_all_stacks": {"electron_barrier_ev": 2.569, "hole_barrier_ev": 2.404, "percent_with_a_gap": 90.0}, "partly_crystallised": false, "strongest_bragg_peak_of_the_cations": 0.307, "mean_atom_of_the_channel_faces": {"bonds_to_insulator_anions": 1.938, "bonds_to_insulator_cations": 0.0, "bonds_along_the_face": 0.0, "share_with_under_four_bonds": 0.062}, "largest_force_left_ev_angstrom": 0.105, "quench_ps": 13.8, "structure_from_learned_potential": {"lattice_angstrom": [[11.361, 0.0, 0.0], [0.0, 11.361, 0.0], [0.0, 0.0, 32.288]], "sites_fractional": [["Ge", 0.9769, 0.9856, 0.4438], ["Ge", 0.2964, 0.296, 0.4454], ["Ge", 0.0142, 0.5372, 0.4404], ["Ge", 0.256, 0.7466, 0.4467], ["Ge", 0.5168, 0.0118, 0.444], ["Ge", 0.7322, 0.2199, 0.4313], ["Ge", 0.5112, 0.4755, 0.4355], ["Ge", 0.7585, 0.7804, 0.4475], ["Ge", 0.1297, 0.3794, 0.4017], ["Ge", 0.3737, 0.1302, 0.4002], ["Ge", 0.1316, 0.8782, 0.4004], ["Ge", 0.3818, 0.6213, 0.3986], ["Ge", 0.6291, 0.3634, 0.3888], ["Ge", 0.8731, 0.1079, 0.3923], ["Ge", 0.6256, 0.8776, 0.3971], ["Ge", 0.8635, 0.6357, 0.398], ["Ge", 0.0017, 0.2498, 0.3554], ["Ge", 0.2498, 0.004, 0.3547], ["Ge", 0.0005, 0.7549, 0.3542], ["Ge", 0.2506, 0.5005, 0.3536], ["Ge", 0.495, 0.243, 0.3506], ["Ge", 0.7457, 0.9937, 0.3495], ["Ge", 0.5001, 0.7497, 0.3538], ["Ge", 0.7526, 0.5019, 0.352], ["Ge", 0.125, 0.125, 0.3079], ["Ge", 0.375, 0.375, 0.3079], ["Ge", 0.125, 0.625, 0.3079], ["Ge", 0.375, 0.875, 0.3079], ["Ge", 0.625, 0.125, 0.3079], ["Ge", 0.875, 0.375, 0.3079], ["Ge", 0.625, 0.625, 0.3079], ["Ge", 0.875, 0.875, 0.3079], ["Ge", 0.0, 0.0, 0.2639], ["Ge", 0.25, 0.25, 0.2639], ["Ge", 0.0, 0.5, 0.2639], ["Ge", 0.25, 0.75, 0.2639], ["Ge", 0.5, 0.0, 0.2639], ["Ge", 0.75, 0.25, 0.2639], ["Ge", 0.5, 0.5, 0.2639], ["Ge", 0.75, 0.75, 0.2639], ["Ge", 0.125, 0.375, 0.2199], ["Ge", 0.375, 0.125, 0.2199], ["Ge", 0.125, 0.875, 0.2199], ["Ge", 0.375, 0.625, 0.2199], ["Ge", 0.625, 0.375, 0.2199], ["Ge", 0.875, 0.125, 0.2199], ["Ge", 0.625, 0.875, 0.2199], ["Ge", 0.875, 0.625, 0.2199], ["Ge", 0.0, 0.25, 0.1759], ["Ge", 0.25, 0.0, 0.1759], ["Ge", 0.0, 0.75, 0.1759], ["Ge", 0.25, 0.5, 0.1759], ["Ge", 0.5, 0.25, 0.1759], ["Ge", 0.75, 0.0, 0.1759], ["Ge", 0.5, 0.75, 0.1759], ["Ge", 0.75, 0.5, 0.1759], ["Ge", 0.125, 0.125, 0.1319], ["Ge", 0.375, 0.375, 0.1319], ["Ge", 0.125, 0.625, 0.1319], ["Ge", 0.375, 0.875, 0.1319], ["Ge", 0.625, 0.125, 0.1319], ["Ge", 0.875, 0.375, 0.1319], ["Ge", 0.625, 0.625, 0.1319], ["Ge", 0.875, 0.875, 0.1319], ["Ge", 0.0037, 0.0009, 0.0864], ["Ge", 0.2492, 0.2475, 0.0867], ["Ge", 0.0103, 0.4936, 0.0893], ["Ge", 0.2446, 0.7516, 0.0849], ["Ge", 0.5006, 0.9985, 0.0867], ["Ge", 0.7445, 0.2502, 0.0883], ["Ge", 0.4925, 0.506, 0.0851], ["Ge", 0.7458, 0.7523, 0.089], ["Ge", 0.1257, 0.3691, 0.0409], ["Ge", 0.3729, 0.1212, 0.0428], ["Ge", 0.128, 0.8836, 0.0381], ["Ge", 0.3555, 0.619, 0.0375], ["Ge", 0.6171, 0.3712, 0.0437], ["Ge", 0.8677, 0.1232, 0.0455], ["Ge", 0.6166, 0.8658, 0.0422], ["Ge", 0.8836, 0.6267, 0.0529], ["Ge", 0.9688, 0.2656, 0.0011], ["Ge", 0.2805, 0.9904, 0.9908], ["Ge", 0.9731, 0.7645, 0.0039], ["Ge", 0.2511, 0.4667, 0.9881], ["Ge", 0.4812, 0.2579, 0.9976], ["Ge", 0.7569, 0.9845, 0.0013], ["Ge", 0.4727, 0.7603, 0.9959], ["Ge", 0.7734, 0.4873, 0.0123], ["Ho", 0.7886, 0.2482, 0.9144], ["O", 0.9514, 0.4867, 0.8643], ["O", 0.9689, 0.1997, 0.952], ["O", 0.2827, 0.1603, 0.6335], ["Si", 0.4438, 0.4331, 0.7521], ["Ho", 0.7176, 0.7641, 0.6593], ["O", 0.6385, 0.8839, 0.8884], ["O", 0.3049, 0.4368, 0.7382], ["Ho", 0.1225, 0.0858, 0.6559], ["O", 0.9059, 0.9521, 0.8657], ["Ho", 0.3335, 0.3782, 0.622], ["O", 0.9376, 0.2717, 0.7383], ["Ho", 0.6234, 0.5696, 0.9193], ["O", 0.1829, 0.2289, 0.8768], ["O", 0.0663, 0.7419, 0.5864], ["O", 0.2094, 0.4845, 0.8437], ["O", 0.4387, 0.4747, 0.8022], ["O", 0.3792, 0.6663, 0.8423], ["O", 0.0562, 0.9544, 0.7063], ["O", 0.9513, 0.5419, 0.4915], ["Ho", 0.2088, 0.8412, 0.7377], ["Si", 0.2739, 0.9367, 0.9026], ["Ho", 0.7511, 0.8449, 0.766], ["Ho", 0.5472, 0.0513, 0.9079], ["O", 0.4583, 0.3155, 0.666], ["O", 0.9333, 0.2847, 0.5398], ["O", 0.7263, 0.0393, 0.9506], ["O", 0.5792, 0.759, 0.7036], ["O", 0.6989, 0.9533, 0.6419], ["O", 0.2314, 0.2268, 0.4889], ["O", 0.7942, 0.6679, 0.896], ["O", 0.7475, 0.5798, 0.9704], ["O", 0.6572, 0.1621, 0.6194], ["O", 0.9845, 0.1636, 0.6233], ["O", 0.6956, 0.5456, 0.5532], ["Ho", 0.7907, 0.4292, 0.5114], ["O", 0.4092, 0.899, 0.98], ["O", 0.4924, 0.3012, 0.7518], ["Ho", 0.9166, 0.5407, 0.9266], ["O", 0.2909, 0.5928, 0.6036], ["Si", 0.3238, 0.6763, 0.5627], ["O", 0.5473, 0.9897, 0.5816], ["O", 0.8977, 0.9752, 0.7814], ["O", 0.9542, 0.5234, 0.6826], ["N", 0.9393, 0.8887, 0.638], ["O", 0.6144, 0.7182, 0.5996], ["Ho", 0.8123, 0.8564, 0.9138], ["O", 0.1291, 0.2201, 0.7933], ["N", 0.993, 0.0805, 0.4914], ["O", 0.2219, 0.651, 0.529], ["O", 0.472, 0.0363, 0.6566], ["Ho", 0.9486, 0.6163, 0.7458], ["O", 0.6366, 0.9781, 0.8045], ["O", 0.7435, 0.4252, 0.9012], ["O", 0.5363, 0.4757, 0.6038], ["O", 0.1772, 0.9688, 0.866], ["O", 0.7465, 0.2324, 0.7859], ["Ho", 0.1128, 0.3627, 0.7186], ["O", 0.1858, 0.0838, 0.5475], ["O", 0.1178, 0.6571, 0.4515], ["O", 0.8924, 0.8583, 0.4621], ["N", 0.8596, 0.7843, 0.7112], ["Ho", 0.5477, 0.1665, 0.8014], ["N", 0.4077, 0.3899, 0.4676], ["O", 0.826, 0.4586, 0.7738], ["O", 0.1551, 0.9661, 0.7842], ["Si", 0.0493, 0.8735, 0.6035], ["O", 0.4252, 0.1794, 0.856], ["Si", 0.2599, 0.2095, 0.5375], ["Ho", 0.0682, 0.35, 0.8392], ["Ho", 0.0247, 0.8512, 0.8232], ["O", 0.9685, 0.5239, 0.6033], ["O", 0.5029, 0.6887, 0.9497], ["Ho", 0.116, 0.6061, 0.6367], ["O", 0.2156, 0.318, 0.5662], ["N", 0.1979, 0.4649, 0.9366], ["O", 0.8457, 0.8559, 0.9861], ["Ho", 0.514, 0.4564, 0.5285], ["Si", 0.8844, 0.1792, 0.5094], ["O", 0.4372, 0.477, 0.8867], ["Ho", 0.796, 0.5549, 0.8355], ["Si", 0.8713, 0.4948, 0.6413], ["O", 0.6844, 0.7682, 0.4938], ["O", 0.5168, 0.2126, 0.9466], ["O", 0.4003, 0.9284, 0.8788], ["O", 0.3662, 0.7221, 0.7456], ["Si", 0.4647, 0.5494, 0.8441], ["O", 0.7914, 0.1001, 0.5384], ["O", 0.8724, 0.3867, 0.9824], ["O", 0.6708, 0.1534, 0.8722], ["Si", 0.9765, 0.8421, 0.6865], ["Ho", 0.0567, 0.0927, 0.9044], ["Ho", 0.0307, 0.0986, 0.7552], ["O", 0.3574, 0.8161, 0.5712], ["O", 0.6202, 0.1298, 0.4584], ["Ho", 0.805, 0.0827, 0.8298], ["Ho", 0.2429, 0.6042, 0.893], ["Ho", 0.0246, 0.332, 0.5958], ["O", 0.0803, 0.4867, 0.7663], ["O", 0.0225, 0.9148, 0.933], ["Ho", 0.2406, 0.5729, 0.7861], ["N", 0.8267, 0.2661, 0.4716], ["O", 0.848, 0.3562, 0.6318], ["Ho", 0.6494, 0.3485, 0.6523], ["Ho", 0.5921, 0.1361, 0.5315], ["O", 0.6361, 0.3151, 0.5329], ["O", 0.5001, 0.9674, 0.4959], ["O", 0.998, 0.9617, 0.5657], ["O", 0.3965, 0.089, 0.7682], ["Si", 0.6445, 0.5761, 0.5989], ["O", 0.8606, 0.7145, 0.8001], ["O", 0.4468, 0.6369, 0.5391], ["N", 0.2575, 0.0471, 0.9388], ["O", 0.1139, 0.7246, 0.7761], ["Ho", 0.2633, 0.1062, 0.8204], ["O", 0.1624, 0.4136, 0.651], ["O", 0.5974, 0.6011, 0.8499], ["O", 0.3943, 0.1745, 0.5501], ["O", 0.0887, 0.7419, 0.6875], ["O", 0.0705, 0.7278, 0.878], ["N", 0.7381, 0.5619, 0.6405], ["O", 0.5144, 0.545, 0.7316], ["Ho", 0.3861, 0.1745, 0.7033], ["Ho", 0.3455, 0.008, 0.5946], ["O", 0.9236, 0.2063, 0.8671], ["Si", 0.5082, 0.6905, 0.7397], ["O", 0.7232, 0.3357, 0.7116], ["Ho", 0.8403, 0.0562, 0.6054], ["Ho", 0.0526, 0.7076, 0.5179], ["Ho", 0.5481, 0.805, 0.5407], ["O", 0.1802, 0.1787, 0.7112], ["Si", 0.0821, 0.7901, 0.9238], ["Si", 0.5897, 0.0366, 0.6287], ["Si", 0.8054, 0.3258, 0.7519], ["Ho", 0.5302, 0.8224, 0.8399], ["O", 0.2314, 0.806, 0.923], ["O", 0.6216, 0.5072, 0.4734], ["O", 0.1225, 0.885, 0.5045], ["N", 0.0258, 0.6905, 0.9578], ["O", 0.3727, 0.36, 0.9778], ["O", 0.1747, 0.9286, 0.6195], ["Ho", 0.3403, 0.3023, 0.9056], ["O", 0.5817, 0.7331, 0.7809], ["Si", 0.0797, 0.0041, 0.5253]]}, "structure_after_r2scan": {"lattice_angstrom": [[11.361, 0.0, 0.0], [0.0, 11.361, 0.0], [0.0, 0.0, 32.288]], "sites_fractional": [["Ge", 0.979, 0.9861, 0.4441], ["Ge", 0.2996, 0.298, 0.4473], ["Ge", 0.0212, 0.5425, 0.4427], ["Ge", 0.2618, 0.7538, 0.4528], ["Ge", 0.5216, 0.0136, 0.4453], ["Ge", 0.7366, 0.2211, 0.4332], ["Ge", 0.5144, 0.4774, 0.4362], ["Ge", 0.7579, 0.781, 0.4483], ["Ge", 0.1338, 0.3831, 0.4027], ["Ge", 0.3754, 0.1295, 0.4015], ["Ge", 0.1343, 0.876, 0.4008], ["Ge", 0.377, 0.628, 0.3992], ["Ge", 0.6339, 0.3641, 0.3891], ["Ge", 0.8769, 0.1112, 0.3921], ["Ge", 0.6253, 0.8768, 0.397], ["Ge", 0.868, 0.6365, 0.3991], ["Ge", 0.005, 0.2529, 0.3553], ["Ge", 0.2495, 0.0037, 0.3547], ["Ge", 0.0021, 0.7568, 0.355], ["Ge", 0.2549, 0.5022, 0.354], ["Ge", 0.4962, 0.2437, 0.3518], ["Ge", 0.7471, 0.9952, 0.3505], ["Ge", 0.4996, 0.7478, 0.3535], ["Ge", 0.7556, 0.5045, 0.3522], ["Ge", 0.125, 0.125, 0.3079], ["Ge", 0.375, 0.375, 0.3079], ["Ge", 0.125, 0.625, 0.3079], ["Ge", 0.375, 0.875, 0.3079], ["Ge", 0.625, 0.125, 0.3079], ["Ge", 0.875, 0.375, 0.3079], ["Ge", 0.625, 0.625, 0.3079], ["Ge", 0.875, 0.875, 0.3079], ["Ge", 0.0, 0.0, 0.2639], ["Ge", 0.25, 0.25, 0.2639], ["Ge", 0.0, 0.5, 0.2639], ["Ge", 0.25, 0.75, 0.2639], ["Ge", 0.5, 0.0, 0.2639], ["Ge", 0.75, 0.25, 0.2639], ["Ge", 0.5, 0.5, 0.2639], ["Ge", 0.75, 0.75, 0.2639], ["Ge", 0.125, 0.375, 0.2199], ["Ge", 0.375, 0.125, 0.2199], ["Ge", 0.125, 0.875, 0.2199], ["Ge", 0.375, 0.625, 0.2199], ["Ge", 0.625, 0.375, 0.2199], ["Ge", 0.875, 0.125, 0.2199], ["Ge", 0.625, 0.875, 0.2199], ["Ge", 0.875, 0.625, 0.2199], ["Ge", 0.0, 0.25, 0.1759], ["Ge", 0.25, 0.0, 0.1759], ["Ge", 0.0, 0.75, 0.1759], ["Ge", 0.25, 0.5, 0.1759], ["Ge", 0.5, 0.25, 0.1759], ["Ge", 0.75, 0.0, 0.1759], ["Ge", 0.5, 0.75, 0.1759], ["Ge", 0.75, 0.5, 0.1759], ["Ge", 0.125, 0.125, 0.1319], ["Ge", 0.375, 0.375, 0.1319], ["Ge", 0.125, 0.625, 0.1319], ["Ge", 0.375, 0.875, 0.1319], ["Ge", 0.625, 0.125, 0.1319], ["Ge", 0.875, 0.375, 0.1319], ["Ge", 0.625, 0.625, 0.1319], ["Ge", 0.875, 0.875, 0.1319], ["Ge", 0.0013, 0.0058, 0.0866], ["Ge", 0.2483, 0.2486, 0.0868], ["Ge", 0.0092, 0.4932, 0.0893], ["Ge", 0.2449, 0.7519, 0.0857], ["Ge", 0.5003, 0.9995, 0.0871], ["Ge", 0.7435, 0.2518, 0.0865], ["Ge", 0.4934, 0.5048, 0.0846], ["Ge", 0.7479, 0.7491, 0.0898], ["Ge", 0.1229, 0.3674, 0.04], ["Ge", 0.3744, 0.126, 0.0426], ["Ge", 0.1316, 0.8908, 0.0405], ["Ge", 0.3521, 0.6161, 0.0382], ["Ge", 0.6179, 0.3752, 0.0394], ["Ge", 0.8659, 0.1243, 0.0426], ["Ge", 0.6147, 0.8605, 0.0445], ["Ge", 0.8867, 0.6277, 0.0517], ["Ge", 0.9683, 0.2653, 0.9963], ["Ge", 0.2815, 0.9957, 0.9914], ["Ge", 0.9818, 0.7717, 0.0067], ["Ge", 0.2416, 0.4706, 0.9874], ["Ge", 0.4711, 0.265, 0.9942], ["Ge", 0.7553, 0.9723, 0.0043], ["Ge", 0.4688, 0.7592, 0.9987], ["Ge", 0.7798, 0.4911, 0.0087], ["Ho", 0.8271, 0.2981, 0.9001], ["O", 0.9389, 0.456, 0.8712], ["O", 0.9728, 0.2109, 0.9453], ["O", 0.2858, 0.1439, 0.6373], ["Si", 0.4437, 0.4436, 0.753], ["Ho", 0.7159, 0.765, 0.6598], ["O", 0.6535, 0.884, 0.8846], ["O", 0.3039, 0.4494, 0.7403], ["Ho", 0.1207, 0.0791, 0.657], ["O", 0.9153, 0.9617, 0.866], ["Ho", 0.3403, 0.3951, 0.6224], ["O", 0.9424, 0.2765, 0.7415], ["Ho", 0.6363, 0.596, 0.9171], ["O", 0.1983, 0.2366, 0.873], ["O", 0.0635, 0.7404, 0.59], ["O", 0.2065, 0.5008, 0.8455], ["O", 0.4409, 0.4862, 0.8032], ["O", 0.3785, 0.6818, 0.8405], ["O", 0.0562, 0.9561, 0.7093], ["O", 0.9552, 0.5401, 0.4932], ["Ho", 0.2064, 0.8453, 0.7383], ["Si", 0.2852, 0.9471, 0.9025], ["Ho", 0.7607, 0.8484, 0.7675], ["Ho", 0.5738, 0.0572, 0.908], ["O", 0.4605, 0.3159, 0.6641], ["O", 0.9396, 0.2832, 0.5417], ["O", 0.7125, 0.009, 0.9536], ["O", 0.5684, 0.7602, 0.6982], ["O", 0.7075, 0.9524, 0.6411], ["O", 0.2358, 0.2329, 0.4917], ["O", 0.8134, 0.6758, 0.895], ["O", 0.7665, 0.5813, 0.9653], ["O", 0.6652, 0.1625, 0.6195], ["O", 0.9903, 0.1662, 0.624], ["O", 0.7011, 0.5427, 0.554], ["Ho", 0.7987, 0.426, 0.5138], ["O", 0.404, 0.8966, 0.9838], ["O", 0.4916, 0.3122, 0.7507], ["Ho", 0.9463, 0.5613, 0.9286], ["O", 0.2987, 0.5948, 0.6082], ["Si", 0.3305, 0.6746, 0.5661], ["O", 0.5538, 0.9886, 0.5815], ["O", 0.9037, 0.9765, 0.7826], ["O", 0.9584, 0.5258, 0.684], ["N", 0.9485, 0.901, 0.6401], ["O", 0.6222, 0.7188, 0.599], ["Ho", 0.8233, 0.8657, 0.914], ["O", 0.1468, 0.232, 0.7892], ["N", 0.9985, 0.0784, 0.4924], ["O", 0.224, 0.6441, 0.5348], ["O", 0.4826, 0.0379, 0.6566], ["Ho", 0.9497, 0.6159, 0.7475], ["O", 0.6409, 0.9911, 0.8051], ["O", 0.7107, 0.4423, 0.8882], ["O", 0.5414, 0.4773, 0.6044], ["O", 0.1911, 0.9776, 0.8649], ["O", 0.7472, 0.2374, 0.7865], ["Ho", 0.1219, 0.3624, 0.722], ["O", 0.1917, 0.0803, 0.5481], ["O", 0.1235, 0.6583, 0.4562], ["O", 0.8873, 0.8656, 0.4611], ["N", 0.859, 0.786, 0.7118], ["Ho", 0.5502, 0.1733, 0.7952], ["N", 0.4135, 0.3905, 0.4681], ["O", 0.8285, 0.4633, 0.7753], ["O", 0.1581, 0.972, 0.7854], ["Si", 0.054, 0.8746, 0.6051], ["O", 0.4397, 0.1931, 0.8507], ["Si", 0.266, 0.2069, 0.5397], ["Ho", 0.0796, 0.3576, 0.8352], ["Ho", 0.0272, 0.8561, 0.8232], ["O", 0.9763, 0.5218, 0.605], ["O", 0.5059, 0.6901, 0.9526], ["Ho", 0.1185, 0.6063, 0.6397], ["O", 0.2238, 0.3129, 0.5704], ["N", 0.1762, 0.4873, 0.9381], ["O", 0.8534, 0.8545, 0.9875], ["Ho", 0.5241, 0.4578, 0.5288], ["Si", 0.8907, 0.1781, 0.5107], ["O", 0.4344, 0.4972, 0.8863], ["Ho", 0.7961, 0.5553, 0.838], ["Si", 0.8761, 0.4949, 0.6425], ["O", 0.6848, 0.7679, 0.4948], ["O", 0.5001, 0.2101, 0.9439], ["O", 0.415, 0.9422, 0.8808], ["O", 0.3632, 0.7296, 0.7453], ["Si", 0.4677, 0.5679, 0.8435], ["O", 0.7966, 0.0996, 0.5393], ["O", 0.8793, 0.3926, 0.9783], ["O", 0.7048, 0.1631, 0.8795], ["Si", 0.977, 0.8449, 0.688], ["Ho", 0.0647, 0.0988, 0.9], ["Ho", 0.037, 0.1039, 0.7563], ["O", 0.3643, 0.8144, 0.5734], ["O", 0.6233, 0.1323, 0.4594], ["Ho", 0.8084, 0.0865, 0.8297], ["Ho", 0.2544, 0.6133, 0.8945], ["Ho", 0.0316, 0.3322, 0.5978], ["O", 0.0816, 0.4877, 0.7708], ["O", 0.0299, 0.926, 0.9318], ["Ho", 0.2417, 0.5836, 0.7874], ["N", 0.8304, 0.2654, 0.4737], ["O", 0.8526, 0.3566, 0.6328], ["Ho", 0.6541, 0.3472, 0.6524], ["Ho", 0.5981, 0.1348, 0.5327], ["O", 0.6411, 0.3138, 0.5341], ["O", 0.5072, 0.9686, 0.4971], ["O", 0.0024, 0.9627, 0.5672], ["O", 0.3999, 0.093, 0.7649], ["Si", 0.6505, 0.5765, 0.5994], ["O", 0.8651, 0.718, 0.801], ["O", 0.4514, 0.6348, 0.5413], ["N", 0.2584, 0.0517, 0.9396], ["O", 0.1129, 0.7291, 0.7767], ["Ho", 0.2723, 0.1141, 0.8178], ["O", 0.1704, 0.4159, 0.6534], ["O", 0.5979, 0.6279, 0.8485], ["O", 0.3999, 0.1689, 0.5515], ["O", 0.0895, 0.7453, 0.6887], ["O", 0.0732, 0.7305, 0.8801], ["N", 0.7434, 0.5628, 0.6411], ["O", 0.5145, 0.5549, 0.7324], ["Ho", 0.3849, 0.1718, 0.6983], ["Ho", 0.3514, 0.006, 0.5963], ["O", 0.9478, 0.2093, 0.8565], ["Si", 0.505, 0.7011, 0.7376], ["O", 0.7286, 0.3384, 0.712], ["Ho", 0.8477, 0.0582, 0.6056], ["Ho", 0.0579, 0.7004, 0.5222], ["Ho", 0.5499, 0.8053, 0.5419], ["O", 0.1776, 0.1786, 0.7105], ["Si", 0.0922, 0.8017, 0.9245], ["Si", 0.5984, 0.0361, 0.6282], ["Si", 0.809, 0.3303, 0.7531], ["Ho", 0.5348, 0.8365, 0.8376], ["O", 0.2411, 0.8145, 0.9211], ["O", 0.6274, 0.5052, 0.4741], ["O", 0.1218, 0.8776, 0.507], ["N", 0.0399, 0.7076, 0.9604], ["O", 0.362, 0.3658, 0.9736], ["O", 0.1817, 0.9254, 0.62], ["Ho", 0.3593, 0.3049, 0.8997], ["O", 0.5816, 0.7524, 0.777], ["Si", 0.084, 0.0007, 0.5264]]}, "definitions": "The barrier for holes is the channel's valence edge less the insulator's, and that for electrons is the insulator's conduction edge less the channel's. By our own rule, the glass's valence edge passes over one filled level for every 20 anions, which in oxides usually puts it 0.2 to 0.7 eV under the highest, and with nitrogen can put it further. Its conduction edge passes over up to as many empty levels that are spread over fewer than ten atoms.", "run_times": ["r²SCAN and HSE06 on the channel's crystal in our DFT code (8 atoms): 44 s on 16 vCPUs (Intel Xeon).", "melt, quench and vibrations of the glass with PET-MAD, 6 runs (103 atoms): 984 to 1,941 s each on 4 vCPUs (AMD EPYC, Intel Xeon).", "r²SCAN relaxation of the glass in our DFT code, 6 runs (103 atoms): 131 to 362 s each on 16 vCPUs (AMD EPYC, Intel Xeon).", "levels of the glass in our DFT code, once with HSE06 and twice with dielectric-dependent PBE0, 6 runs (103 atoms): 192 to 350 s each on 16 vCPUs (AMD EPYC, Intel Xeon).", "melt and quench of the insulator on the channel with PET-MAD, 10 runs (232 atoms): 513 to 1,157 s each on 16 vCPUs (AMD EPYC, Intel Xeon).", "r²SCAN relaxation of the stack in our DFT code, 10 runs (232 atoms): 349 to 1,801 s each on 16 vCPUs (AMD EPYC, Intel Xeon)."]}